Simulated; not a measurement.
{"step": "cyclo[CCCH2CHCCHCHCH2]* + O* → cyclo[CCCH2CHCCCHCH2]* + OH*", "face": "Rh(211)", "about": "Part of a network of reactions for the thermal atomic layer deposition of Rh on itself. The slab was cut from the crystal at rev-vdW-DF2's lattice (a = 3.811 Å), and is 8.4 Å thick, with its lowest 50% of atoms held. It has (111) terraces three atoms wide, between (100) steps. In rev-vdW-DF2's tests of this slab with Cl, CO and an adatom, a finer k-mesh than the energies' moved an energy of adsorption by up to 0.02 eV (1.3%), a wider cell (where the site was the same) by 0.006 eV (0.4%), and more held layers by 0.03 eV (1.7%), where the percentages are of those energies' mean size. The clean slab has no moment in rev-vdW-DF2, but r²SCAN+rVV10 has a magnetic state that is 2 meV an atom lower, which isn't used.", "method": "Plane-wave PAW DFT in our DFT code. rev-vdW-DF2 made the structures and vibrations, from starts that learned potentials proposed, and r²SCAN+rVV10, optB88-vdW and RPBE are single points on those structures. optB88-vdW is close kin to rev-vdW-DF2, so their agreement shows little, and RPBE has no dispersion, so it binds large fragments too weakly. A star marks what is adsorbed. Each fragment is alone in its cell on a clean face, where a film that grows is crowded and rough. Energies are electronic, with no zero-point energy unless they say so. The slab is Rh72, with its lowest 36 atoms held, in a cell of 1.07 nm² by 25 Å, with a dipole correction. Its k-mesh is 2×2 shifted for structures and 3×3 for energies, which are extrapolated from a Gaussian smearing of 0.2 eV. Each energy had a search for lower electronic states. rev-vdW-DF2's also tested for a magnet, and the other methods have spin only where it found one. Wavenumbers are with the slab held still, so by the reduced mass the stretch of a bond to one of its atoms is too low, by up to about half where that atom is much the lighter. Reactants and products are each at their lowest found, and apart, from runs that aren't among those timed here. Atoms count as bonded within 1.22 times the sum of their covalent radii plus 0.1 Å, and hollows of different stacking aren't told apart.", "search": "The learned potential PET-MAD began 18 scans and 40 guesses with the bonds half made, and refined the lowest, which it also tried at 24 other places. Another learned potential climbed from 32 copies of the lowest tops. DFT tried 2 of the lowest paths, and a lower one may exist. Moves between sites and conformers are taken to be faster than the step. One calculator jumped between all these structures, which is the likely cause of any warning on its trajectory's energy.", "known_errors": ["Against 15 barriers of small molecules on Ru, Rh, Ir and NiAl, derived from measurements (three are those of functionals that match molecular beams, one of them RPBE), the mean absolute error was 0.41 eV (46% of the mean size) in rev-vdW-DF2, 0.50 (55%) in r²SCAN+rVV10, 0.35 (39%) in optB88-vdW and 0.16 (18%) in RPBE. On average rev-vdW-DF2 put the 7 from the gas 0.56 eV (77%) too low, the 5 splittings on the surface 0.29 eV (31%) too low and the 3 recombinations 0.28 eV (22%) too high. In rev-vdW-DF2, 29 differences between them of over 0.2 eV (0.87 on average) were 58% off, and 86% had the right sign. So rev-vdW-DF2 missed our pass mark (0.2 eV and 25%, with differences under 50% off and 85% right in sign). RPBE met it. Trends between faces are barely tested. No measured case had a halogen, a precursor or a large ligand, or was on Mo or a silicide.", "A random 162 steps were searched again on PET-MAD alone, about three times as hard and from another seed. In rev-vdW-DF2 its top was over 0.1 eV lower (about 14% of a typical barrier) in 24, and that much higher in 11. Only 10 of the lower ones were converged saddles that lead to the products, and those were at most 0.5 eV lower.", "As a test of the program alone, VASP made r²SCAN+rVV10 single points on the same structures for 1099 steps of smaller fragments without spin. Its barriers differed from our DFT code's by a mean 0.004 eV (0.6% of their mean size), and by at most 0.03."], "outcome": "The top is a saddle that was converged on DFT's forces, with a negative curvature along its mode. DFT relaxations from its two sides gave the structures before and after it. Those could stop at 0.05 eV/Å, so either may be a shelf and no true minimum.", "top_above_the_reactants_eV": {"rev-vdW-DF2": 1.22, "r²SCAN+rVV10": 1.26, "optB88-vdW": 1.26, "RPBE": 1.28, "range": "0.06 eV, 5% of their mean size (0.04 eV without RPBE)"}, "reaction_energy_eV": {"rev-vdW-DF2": -0.44, "r²SCAN+rVV10": -0.52, "optB88-vdW": -0.43, "RPBE": -0.45, "range": "0.09 eV, 20% of their mean size (0.09 eV without RPBE)", "signs": "agree"}, "rates": {"about": "By transition-state theory, at kT/h over the highest in free energy of the top and the two sides, with no tunnelling, diffusion or count of equivalent paths. Where two fragments meet, a constant is per site, and is to be multiplied by both coverages. The adsorbate's atoms vibrate harmonically on a rigid slab, with imaginary modes and those under 50 cm⁻¹ raised to that, which understates the entropy of what is loosely bound.", "°C": [200, 300, 400], "forward": {"rev-vdW-DF2_zero_point_change_to_the_top_eV": -0.11, "rev-vdW-DF2_prefactor_over_the_top_at_300_°C_per_s": "5.7e+12", "log10_rate_constant_per_s": {"rev-vdW-DF2": [0.8, 3.0, 4.5], "r²SCAN+rVV10": [0.4, 2.6, 4.2], "optB88-vdW": [0.4, 2.6, 4.2], "RPBE": [0.2, 2.4, 4.0], "range": [0.6, 0.6, 0.5], "range_without_RPBE": [0.4, 0.4, 0.3]}}, "backward": {"rev-vdW-DF2_zero_point_change_to_the_top_eV": -0.14, "rev-vdW-DF2_prefactor_over_the_top_at_300_°C_per_s": "4.2e+12", "log10_rate_constant_per_s": {"rev-vdW-DF2": [-3.7, -0.8, 1.2], "r²SCAN+rVV10": [-4.8, -1.8, 0.4], "optB88-vdW": [-4.0, -1.1, 1.0], "RPBE": [-4.4, -1.4, 0.7], "range": [1.1, 1.0, 0.8], "range_without_RPBE": [1.1, 1.0, 0.8]}}}, "in_rev-vdW-DF2": {"apart": {"cyclo[CCCH2CHCCHCHCH2]*": "C to 2 Rh (×4); H to 1 Rh; C to 1 Rh (×2)", "O*": "O to 2 Rh", "cyclo[CCCH2CHCCCHCH2]*": "C to 2 Rh (×4); C to 1 Rh (×2)", "OH*": "O to 2 Rh"}, "along_the_path": {"before": {"eV_against_the_top_on_the_structures_mesh": -0.88, "parting_C2–H3_Å": 1.12, "forming_H3–O16_Å": 2.36, "bonded": "C to 2 Rh (×4); C to 1 Rh (×2); O to 2 Rh"}, "top": {"eV_against_the_top_on_the_structures_mesh": 0.0, "parting_C2–H3_Å": 1.41, "forming_H3–O16_Å": 1.37, "bonded": "C to 2 Rh (×4); H to 1 Rh; C to 1 Rh (×2); O to 2 Rh"}, "after": {"eV_against_the_top_on_the_structures_mesh": -1.52, "parting_C2–H3_Å": 2.88, "forming_H3–O16_Å": 0.98, "bonded": "C to 2 Rh (×4); C to 1 Rh (×2); O to 2 Rh"}}, "at_the_top": {"bonds_to_the_slab_Å": {"C1–Rh(s)": [2.09, 2.1], "C2–Rh(s)": [2.21, 2.27], "H3–Rh(s)": [1.84], "C4–Rh(s)": [2.2], "C9–Rh(s)": [2.08, 2.09], "C10–Rh(s)": [2.08, 2.08], "C14–Rh(s)": [2.19], "O16–Rh(s)": [1.94, 2.07]}, "own_bonds_Å": {"C1–C2": 1.43, "C2–C4": 1.47, "C4–C6": 1.52, "C6–C9": 1.52, "C9–C10": 1.43, "C10–C11": 1.52, "C1–C14": 1.47, "C11–C14": 1.54}, "bader_charge_e": -1.23, "bader_charges_e": {"C1": -0.21, "C2": -0.28, "C4": -0.06, "C6": 0.05, "C9": -0.2, "C10": -0.2, "C11": 0.05, "C14": -0.06, "O16": -0.82}, "work_function_eV": {"clean": 5.15, "with_it": 4.76}, "d_band_centre_of_the_bonded_atoms_when_clean_eV": -1.73, "largest_move_of_a_slab_atom_Å": 0.2, "wavenumbers_cm-1": "1644i 164 193 210 251 264 294 306 329 342 355 382 399 456 483 501 565 596 652 700 705 780 806 828 863 910 951 976 1028 1092 1122 1134 1161 1182 1217 1267 1272 1305 1316 1385 1409 1412 2866 2873 2925 2951 2961 2976", "structure_Å": "C1 0.00 0.00 1.18; C2 1.10 -0.91 1.29; H3 2.42 -0.63 1.69; C4 1.27 -2.36 1.43; H5 2.17 -2.65 2.00; C6 0.09 -3.28 1.71; H7 0.50 -4.31 1.78; H8 -0.35 -3.04 2.70; C9 -0.97 -3.24 0.63; C10 -2.06 -2.31 0.64; C11 -2.23 -1.25 1.71; H12 -3.30 -0.97 1.79; H13 -1.93 -1.66 2.70; C14 -1.45 0.04 1.42; H15 -1.76 0.86 2.09; O16 3.79 -0.65 1.53; Rh(s) 0.16 -0.76 -0.77; Rh(s) 0.44 1.71 0.07; Rh(s) 2.59 0.12 0.03; Rh(s) 2.15 -2.57 -0.57; Rh(s) -0.24 -3.36 -1.32; Rh(s) -1.66 -5.09 0.00; Rh(s) -2.32 -1.64 -1.32; Rh(s) -3.73 -3.38 0.01; Rh(s) -1.99 0.88 -0.53; Rh(s) 4.63 -1.70 0.12"}}, "run_times": ["a search for a fragment's poses with the learned potential PET-MAD (87 atoms): 847 s on 16 vCPUs (Intel Xeon).", "a search for a step's saddles with the learned potential PET-MAD (88 atoms): 1,504 s on 16 vCPUs (AMD EPYC).", "rev-vdW-DF2 search for a saddle and its ends in our DFT code, with the learned potential PET-MAD choosing the steps (88 atoms): 797 s on 16 vCPUs (Intel Xeon).", "rev-vdW-DF2 relaxation of a slab in our DFT code (72 atoms): 34 s on 16 vCPUs (AMD EPYC).", "rev-vdW-DF2 single point on a slab in our DFT code, with a search for lower electronic states, 3 runs (72 to 88 atoms): 25 to 462 s each on 16 vCPUs (AMD EPYC, Intel Xeon).", "r²SCAN+rVV10 single point on a slab in our DFT code, with a search for lower electronic states, 2 runs (72 to 88 atoms): 122 to 191 s each on 16 vCPUs (AMD EPYC).", "optB88-vdW single point on a slab in our DFT code, with a search for lower electronic states, 2 runs (72 to 88 atoms): 38 to 64 s each on 16 vCPUs (AMD EPYC).", "RPBE single point on a slab in our DFT code, with a search for lower electronic states, 2 runs (72 to 88 atoms): 29 to 68 s each on 16 vCPUs (AMD EPYC).", "searches for saddles and their ends with a learned potential, and not DFT (88 atoms): 19 s on one shared H100.", "rev-vdW-DF2 force constants of an adsorbate by finite differences in our DFT code, 3 runs (88 atoms): 992 to 2,336 s each on 16 vCPUs (Intel Xeon)."]}